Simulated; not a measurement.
{"material": "amorphous C₅₂Si₃₄H₁₄ at 2.204 g/cm³", "nominal_atomic_percent": {"C": 52.0, "H": 14.0, "Si": 34.0}, "how_its_cells_were_made": "Learned potentials (NEPs) cooled 6 melts of about 114 atoms (starting temperature 3600 to 4000 K) at 8.2 to 31 K/ps, at the stated density. Of several coolings of each, the amorphous one of lowest energy was annealed by the learned potential PET-MAD. The amorphous ones were 6 from the NEP fitted to PBEsol. VASP, in r²SCAN+rVV10 without spin, then relaxed each glass's atoms at 0 K. Springs hindered gas molecules from forming while it was hot. The density is an input. So fast a quench leaves far more dangling bonds than a real film has, and the composition may really crystallise or unmix.", "cell": "Number 5 of 6. One cell's values scatter about the glass's.", "atoms_in_the_cell": {"C": 59, "H": 16, "Si": 39}, "structure": {"method": "A learned potential's quench, last relaxed in r²SCAN+rVV10 by our DFT code.", "cubic_cell_side_angstrom": 11.11, "positions_angstrom": {"C": [[0.13, 6.81, 4.93], [8.5, 4.82, 8.95], [10.57, 3.5, 5.39], [2.18, 1.02, 6.86], [10.19, 1.61, 2.75], [9.1, 2.68, 7.85], [6.12, 6.97, 8.95], [1.67, 0.33, 2.49], [8.07, 6.93, 5.6], [1.13, 3.86, 9.17], [5.7, 6.04, 5.53], [10.47, 4.59, 2.79], [1.51, 3.32, 1.49], [1.69, 6.23, 0.37], [2.78, 5.32, 10.75], [10.76, 7.42, 9.32], [2.3, 8.92, 9.58], [4.35, 6.64, 1.7], [10.6, 10.33, 8.87], [0.14, 1.46, 10.9], [10.11, 0.42, 5.83], [10.1, 4.68, 1.37], [4.05, 4.38, 8.06], [0.52, 9.46, 0.52], [8.13, 0.05, 0.96], [9.58, 7.36, 2.2], [6.44, 9.47, 0.8], [2.45, 5.46, 3.42], [4.45, 8.51, 7.23], [7.8, 3.2, 3.46], [1.61, 8.3, 2.7], [7.21, 5.61, 1.82], [9.09, 7.53, 6.37], [0.82, 9.15, 6.95], [1.41, 0.37, 3.85], [8.43, 9.28, 10.52], [5.66, 5.62, 4.1], [8.9, 10.45, 0.03], [4.56, 3.68, 1.88], [2.72, 6.28, 6.34], [0.91, 3.83, 4.97], [7.48, 9.35, 7.21], [6.87, 10.69, 1.3], [9.88, 2.18, 11.02], [7.41, 2.69, 2.01], [6.68, 6.88, 6.03], [11.03, 4.34, 9.69], [5.73, 4.52, 10.55], [3.39, 2.38, 10.34], [2.16, 6.59, 7.8], [8.55, 5.78, 4.76], [7.23, 8.77, 11.01], [4.87, 7.3, 9.77], [1.87, 0.73, 8.15], [1.77, 9.2, 5.7], [10.34, 9.55, 3.61], [10.41, 6.71, 6.33], [8.58, 4.15, 7.53], [8.9, 8.74, 7.24]], "H": [[5.49, 9.07, 1.11], [6.9, 7.82, 10.63], [5.01, 8.25, 10.31], [2.88, 9.51, 10.3], [7.28, 9.81, 6.23], [2.31, 2.07, 6.56], [7.56, 4.07, 7.12], [6.21, 0.12, 1.97], [3.38, 9.63, 1.02], [8.25, 2.0, 7.98], [3.86, 10.93, 5.0], [7.31, 2.59, 4.23], [3.83, 1.43, 10.67], [7.38, 10.15, 7.95], [6.66, 1.9, 2.16], [5.78, 2.31, 8.88]], "Si": [[4.78, 3.31, 9.35], [2.54, 5.04, 8.87], [9.52, 3.26, 9.6], [1.2, 4.09, 3.17], [0.64, 1.66, 1.62], [3.17, 8.07, 6.14], [6.86, 5.48, 9.46], [2.47, 6.78, 2.09], [10.27, 10.13, 7.0], [10.02, 6.18, 3.64], [0.56, 4.65, 0.5], [10.12, 2.04, 6.44], [2.05, 9.81, 1.66], [7.36, 4.98, 3.63], [8.88, 6.03, 1.0], [1.03, 7.91, 10.56], [1.3, 10.07, 8.47], [0.74, 8.48, 4.34], [9.84, 5.88, 9.77], [4.36, 5.5, 6.74], [0.47, 7.37, 7.63], [8.64, 8.66, 3.28], [9.7, 3.15, 3.69], [10.93, 8.64, 2.03], [6.24, 4.01, 1.19], [6.19, 8.0, 7.43], [2.41, 10.95, 5.35], [3.48, 7.87, 8.64], [9.54, 8.79, 9.07], [10.63, 0.27, 4.05], [10.65, 10.8, 10.62], [4.2, 5.0, 3.03], [5.94, 6.79, 2.54], [4.49, 5.98, 11.03], [3.17, 3.53, 0.71], [8.86, 1.69, 1.4], [1.58, 5.55, 5.07], [1.64, 2.04, 9.56], [9.59, 4.95, 6.12]]}}, "density": {"method": "It's an input.", "g_per_cm3": 2.2}, "pressure": {"method": "The static pressure at that density, in r²SCAN+rVV10 by our DFT code.", "known_error": "It was within 1.5 GPa of VASP's in 19 films. It depends on the quench, and isn't a prediction of a deposited film's stress.", "gpa": -0.9}, "thermal_conductivity": {"method": "Calculated by the harmonic theory of Allen and Feldman, in r²SCAN+rVV10 without spin, by our plane-wave PAW DFT code. That relaxed the cell's atoms again at its volume, to 0.003 eV/Å, and found its force constants by perturbation theory, at 500 eV and the k-point (¼, ¼, ¼). They were interpolated to 4×4×4 wavevectors. The long-ranged forces of the Born charges are left out in this cell, where the filled and empty levels at that k-point, which may be a defect's, lie within 0.5 eV, and the levels there are smeared by 0.05 eV. A mode's diffusivity sums its couplings to the others by the heat flux, and we gave that sum's delta function a Gaussian's standard deviation of 1.8 meV, which is four spacings of the lower half of the modes. The modes have Bose–Einstein statistics, and the structure is frozen at every temperature. Anharmonicity, the long free paths of sound waves, any electrons' heat and a film's interfaces are left out.", "known_error": "It failed its check, and can read far too low. For 17 films of silicon nitride, silicon and carbon at room temperature, it gave a median 0.7 of the measured value, and 0.4 to 1.0 for eight in ten. It told them apart no better than one constant does. Hydrogenated silicon came out at a third of the measured value, and a bulk diamond-like carbon at under a tenth. Three carbon films read 0.8 to 1.5 at room temperature, and 0.4 to 0.9 at 100 K.", "cautions": ["Some of these results are doubtful; see the notes after them."], "at_300_k_w_per_m_k": 0.806, "along_x_y_and_z_at_300_k_w_per_m_k": [0.761, 0.736, 0.922], "by_temperature_w_per_m_k": {"100 K": 0.333, "150 K": 0.516, "200 K": 0.649, "250 K": 0.741, "300 K": 0.806, "400 K": 0.887, "500 K": 0.932, "600 K": 0.96}, "notes_on_the_results": {"cautions": ["In this cell, halving or doubling the Gaussian changes the value at 100 K by 15%."]}}, "run_times": ["r²SCAN+rVV10 relaxation, perturbation theory and Allen–Feldman sums in our DFT code (114 atoms): 572 s on 16 vCPUs (AMD EPYC)."]}